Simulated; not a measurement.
{"material": "amorphous La₇₂Al₂₈ oxide", "family": "amorphous high-κ oxides", "design": {"base": "La", "second": "Al", "second_percent": 28, "third": null, "third_percent": 0, "fourth": null, "fourth_percent": 0, "nitrogen": 0}, "nominal_atomic_percent": {"Al": 11.2, "La": 28.8, "O": 60.0}, "method": "The learned potential PET-MAD-S 1.6 cooled 6 melts of about 100 atoms (starting temperature 3600 to 4100 K) at 79 to 91 K/ps, with its pressure corrected to DFT's, to 45% of their starting temperature, and then to 300 K in a few ps. r²SCAN+rVV10 then relaxed each glass's atoms and volume at 0 K. Springs kept the hot anions from pairing. So fast a quench leaves more disorder than a real glass has, and the composition may really crystallise or unmix. VASP then calculated the cells in r²SCAN+rVV10 at one k-point, without spin. A cell counts as relaxed if no force is over 0.15 eV/Å. A learned potential proposes how the ions follow a strain or a field, and directions in which it slides are pinned. That can leave one cell's modulus a fifth too high. The moduli are Voigt's averages, an upper bound. Neighbours are counted within 1.32 times the cation's usual distance to its three nearest anions, and their means are over the cations. The mean bond length averages each kind of bond's median. The formation energy is from the elements' crystals and molecules, whose runs had their own cutoff and k-meshes, with no correction. The electrons' responses are plain r²SCAN's. The spectrum is of independent electrons on a finer mesh, with the empty bands raised by HSE06's shift. Tauc's line is fitted where α is 30,000 to 200,000 per cm, and no gap is given where it ends well below the cells' lowest transitions. The index is at 633 nm, from ε∞ in a finite field, with that spectrum's dispersion.", "check_against_measurements": {"summary": "Against measurements on dense films and bulk glasses of oxides and oxynitrides, this method's mean error, and its root-mean-square error in a change, were: density 1% low and 5% (45 cases); Young's modulus 18% low and 21% (29 cases); index 1% high and 3% (34 cases); dielectric constant κ 3% low and 37% (76 cases); Tauc gap 13% low and 23% (31 cases, and 1 with no value). Over amorphous materials of all sorts, they were 1% high and 2% for 50 bond lengths, and 1% high and 13% for 53 coordination numbers. No formation energy or thermal conductivity was compared.", "properties": {"density": {"bar": "met", "least_change_taken_as_resolved": "12%"}, "Young's modulus": {"bar": "missed, with an error in a change of 21% (23% among films), against a bar of 11% and 64% for predicting no change", "least_change_taken_as_resolved": "26%"}, "refractive index": {"bar": "missed, with an error in a change of 4.1% among films, against a bar of 3.5% and 19% for predicting no change", "least_change_taken_as_resolved": "7%"}, "dielectric constant κ": {"bar": "missed, with an error in a change of 37% (45% among films), against a bar of 15% and 90% for predicting no change", "least_change_taken_as_resolved": "57%"}, "Tauc gap": {"bar": "missed, with an error in a change of 23%, against a bar of 9% and 39% for predicting no change", "least_change_taken_as_resolved": "26%"}, "mean bond length": {"bar": "missed, with an error in a change of 2.7% among films, against a bar of 2% and 22% for predicting no change", "least_change_taken_as_resolved": "4%"}, "mean coordination number": {"bar": "missed, with an error in a change of 13% (15% among films), against a bar of 10% and 69% for predicting no change", "least_change_taken_as_resolved": "17%"}}}, "known_limit": "In the comparison with measurements, five of nine films with much La or Zr had a calculated κ of 1.6 to 1.8 times the measured one, though two of LaLuO₃ had a third too little. So a rise in κ that comes from adding either may not be real.", "density_g_per_cm3": {"mean": 5.59, "standard_error": 0.017, "cells": 6}, "youngs_modulus_gpa": {"mean": 79.641, "standard_error": 3.448, "cells": 5}, "refractive_index": {"mean": 1.982, "standard_error": 0.003, "cells": 4}, "static_dielectric_constant": {"mean": 21.228, "standard_error": 0.289, "cells": 4}, "tauc_gap_ev": {"mean": 5.315, "standard_error": 0.077, "cells": 4}, "mean_coordination": {"mean": 5.912, "standard_error": 0.033, "cells": 6}, "mean_bond_length_angstrom": {"mean": 2.342, "standard_error": 0.004, "cells": 6}, "formation_energy_ev_per_atom": {"mean": -3.574, "standard_error": 0.003, "cells": 6}, "reuss_lower_bound_on_youngs_modulus_gpa": 65.691, "neighbours": {"Al": {"O": {"number": 4.045, "median_distance_angstrom": 1.765}}, "La": {"O": {"number": 6.636, "median_distance_angstrom": 2.478}}, "O": {"Al": {"number": 0.753, "median_distance_angstrom": 1.765}, "La": {"number": 3.189, "median_distance_angstrom": 2.478}}}, "spectrum": {"note": "Near and below the gap it includes the defect states that so fast a quench leaves.", "photon_energy_ev": [4.3, 4.8, 5.3, 5.8, 6.3, 6.8, 7.3, 7.8, 8.3], "epsilon_2": [0.0, 0.002, 0.045, 0.324, 1.184, 2.76, 4.239, 4.32, 4.095]}, "notes_on_the_results": {"remarks": ["Cell 5 gave no elastic constants. They came out unstable, which this method's noise can cause.", "Cell 1's response to a field is kept, but is doubtful. ", "HSE06's highest filled and lowest empty levels at Γ, which may be a defect's, lie 5.05, 4.98, 5.37, 4.76 eV apart in the cells. It puts the six levels on each side of the gap 1.12 eV further apart, on average, than r²SCAN does.", "Tauc's line is fitted to the cells' mean r²SCAN spectrum of independent electrons, raised by that much, where α is 30,000 to 200,000 cm⁻¹. α first reaches 10,000 cm⁻¹ at 5.45 eV and 100,000 cm⁻¹ at 6.15 eV.", "The cells' own indices are 1.979, 1.984, 1.990, 1.976, and those cells' mean density is 5.589 g/cm³."]}, "run_times": ["melt and quench on the learned potential PET-MAD-S 1.6, 3 runs (100 atoms): 7,388 to 7,962 s each on 4 vCPUs (AMD EPYC).", "r²SCAN+rVV10 relaxation in VASP, 6 runs (100 atoms): 562 to 898 s each on 16 vCPUs (AMD EPYC, Intel Xeon).", "r²SCAN response to a field in VASP, 4 runs (100 atoms): 1,899 to 4,425 s each on 16 vCPUs (AMD EPYC, Intel Xeon).", "a step, with no result: 5,065 s on 16 vCPUs (AMD EPYC).", "r²SCAN+rVV10 force constants in VASP, 4 runs (100 atoms): 1,024 to 1,398 s each on 16 vCPUs (AMD EPYC, Intel Xeon).", "r²SCAN+rVV10 elastic constants in VASP, 5 runs (100 atoms): 1,385 to 4,356 s each on 16 vCPUs (AMD EPYC).", "HSE06 levels in VASP, 4 runs (100 atoms): 347 to 497 s each on 16 vCPUs (AMD EPYC, Intel Xeon).", "r²SCAN optical spectrum in VASP, 4 runs (100 atoms): 910 to 1,988 s each on 16 vCPUs (AMD EPYC, Intel Xeon).", "melt and quench on the learned potential PET-MAD-S 1.6 (with VASP's single points, to correct its pressure), 3 runs (100 atoms): 7,757 to 8,150 s each on 4 vCPUs (AMD EPYC).", "r²SCAN+rVV10 elastic constants in VASP, with no result: 2,578 s on 16 vCPUs (AMD EPYC)."]}